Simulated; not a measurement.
{"formula": "TiP2O7", "space_group": "Pa-3", "property": "band gap", "method": {"name": "HSE06, without phonons or spin–orbit coupling, but for the values that name the coupling", "program": "dft"}, "notes": ["HSE06's band edges were sought on its k-mesh, at points where the ground state's bands lie at or near their edges, and where its own levels pointed to a narrower gap. So a place that symmetry doesn't fix is usually taken from those bands, and is only rough.", "Coordinates of k are in the reciprocal axes of the conventional cell.", "The remaining notes are on the crystal's structure and ground state.", "A real form can lie above another if it is made at high pressure or temperature. DFT can also misrank two forms, as r²SCAN puts rutile above anatase, and hcp Co above bcc."], "structure": {"cell": {"a": 8.142}, "sites": [["Ti", "4a", 0, 0, 0], ["P", "8c", 0.3883, 0.3883, 0.3883], ["O", "4b", 0.5, 0.5, 0.5], ["O", "24d", 0.0583, 0.7129, 0.4147]], "relaxed_in": "r²SCAN", "starting_structure": "a calculated one from the Materials Project"}, "values": {"band_gap_eV": 4.56, "gap_type": "indirect", "valence_top_at": "near k = (0.33, 0, 0.2)", "conduction_bottom_at": "Γ", "least_direct_gap_eV": 4.62, "least_direct_gap_at": "Γ", "band_gap_with_spin_orbit_eV": 4.56}, "ground_state": {"method": "r²SCAN", "program": "dft", "energy_above_hull_meV_per_atom": 26, "band_gap_eV": 3.29, "magnetic_order": "none"}, "notes_on_the_results": {"notes": ["At their nearest, the two edges' k-points lie 0.30 Å⁻¹ apart.", "Spin–orbit coupling doesn't change the gap in r²SCAN on this structure, and so is taken not to change HSE06's.", "The remaining notes are on the crystal's structure and ground state.", "The crystal lies 26 meV per atom above another structure of this formula, one built by analogy with a form of TiAs₂O₇, in space group P2_1/c."], "on_the_method": {"known_error": "In our tests on 35 oxides of early transition metals to which it gave over 4 eV, HSE06's gap was always wider than the measured one, mostly an edge of absorption, by 1.0 eV on average."}}, "run_times": {"this_property": ["HSE06 single point with band energies (40 atoms, 3×3×3 k-mesh, bands at 2 k-points): 40 s on 16 vCPUs (AMD EPYC).", "r²SCAN+SOC single point with band energies (40 atoms, 3×3×3 k-mesh, with a search for the band edges over many further k-points): 22 s on 16 vCPUs (AMD EPYC).", "Together these used 17 vCPU-minutes.", "Of these, the runs added for a study of the band edges with spin–orbit coupling (methods run: r²SCAN+SOC) used 5.9 vCPU-minutes.", "A calculation may also rest on runs that weren't added for it."]}}